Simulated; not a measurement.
{"formula": "Sr2AlSn2", "space_group": "Ibam", "property": "Bader charges", "method": {"name": "r²SCAN, with Bader's analysis of the density", "program": "our DFT code", "known_error": "In our tests on over 100 crystals, our DFT code's and VASP's mean charges of an element differed by 0.01 e in the median, and by about 0.3 e at most, in perchlorates, where our DFT code's match a calculation with all the electrons."}, "notes": ["A Bader charge is not an oxidation state: in a salt it's usually smaller, and in an alloy it also counts how the atoms share the space.", "Our own script averages the atoms' charges, and gives any maximum of the density on a bond between two like atoms of a non-metal or metalloid to those atoms.", "Electrons between the atoms, as in an electride, count as an atom's unless the density has a maximum there.", "The values leave out spin–orbit coupling."], "structure": {"cell": {"a": 7.096, "b": 13.927, "c": 6.74}, "sites": [["Sr", "8j", 0.199, 0.3598, 0], ["Al", "4a", 0, 0, 0.25], ["Sn", "8j", 0.2161, 0.1124, 0]], "relaxed_in": "r²SCAN", "starting_structure": "a calculated one from the Alexandria database"}, "values": {"mean_charges_e": {"Sr": 1.36, "Al": 0.9, "Sn": -1.81}, "mean_basin_volumes_Å3": {"Sr": 22.7, "Al": 15.0, "Sn": 53.0}}, "ground_state": {"method": "r²SCAN", "program": "our DFT code", "energy_above_hull_meV_per_atom": 84, "magnetic_order": "none"}, "run_times": {"this_property": ["Our DFT code, r²SCAN single point with Bader charges (10 atoms, 256 k-points): 29 s on 4 vCPUs (Intel Xeon)."]}}